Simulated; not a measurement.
{"formula": "Sr2TiO4", "space_group": "I4/mmm", "property": "Bader charges", "method": {"name": "r²SCAN, with Bader's analysis of the density", "program": "our DFT code", "known_error": "In our tests on over 100 crystals, our DFT code's and VASP's mean charges of an element differed by 0.01 e in the median, and by about 0.3 e at most, in perchlorates, where our DFT code's match a calculation with all the electrons."}, "notes": ["Sites are numbered by element in the order of the structure's list, and are given only where an element's atoms differ by 0.05 e or more.", "A Bader charge is not an oxidation state: in a salt it's usually smaller, and in an alloy it also counts how the atoms share the space.", "Our own script averages the atoms' charges, and gives any maximum of the density on a bond between two like atoms of a non-metal or metalloid to those atoms.", "The remaining notes are on the crystal's structure and ground state.", "The gap in r²SCAN is typically 20 to 30% too narrow, by our tests."], "caution": "The crystal's structure or ground state is in some doubt; see the notes after the results.", "values": {"mean_charges_e": {"Sr": 1.59, "Ti": 2.32, "O": -1.38}, "charges_of_unlike_sites_e": {"O1": -1.34, "O2": -1.41}, "mean_basin_volumes_Å3": {"Sr": 16.4, "Ti": 6.6, "O": 13.9}}, "structure": {"cell": {"a": 3.889, "c": 12.586}, "sites": [["Sr", "4e", 0, 0, 0.3547], ["Ti", "2a", 0, 0, 0], ["O", "4c", 0, 0.5, 0], ["O", "4e", 0, 0, 0.1578]], "relaxed_in": "r²SCAN", "starting_structure": "a measured one from the Crystallography Open Database"}, "ground_state": {"method": "r²SCAN", "program": "our DFT code", "energy_above_hull_meV_per_atom": 0, "magnetic_order": "none"}, "notes_on_the_results": {"notes": ["The remaining notes are on the crystal's structure and ground state.", "Learned potentials relaxed some other structures of this formula and put them higher, and DFT didn't calculate them, so one may still be lower."]}, "run_times": {"this_property": ["Our DFT code, r²SCAN single point with Bader charges (7 atoms, 400 k-points): 5 s on 4 vCPUs (AMD EPYC)."]}}